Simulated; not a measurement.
{"formula": "LaCuZn2Ga", "space_group": "Imm2", "property": "plasma frequency and Fermi velocity", "method": {"name": "r²SCAN", "program": "The DFT code and BoltzTraP2 26.3.1", "known_error": "In our tests on 28 metals, its plasma frequencies missed the measured ones by 13% in the median and were mostly too high, most of all in the magnets Fe and FeSn, at 1.7 and 2.6 times the measured."}, "notes": ["BoltzTraP2 interpolated the bands from 320 irreducible k-points. The sums over the Fermi surface are at 300 K, without spin–orbit coupling. The plasma frequency is Drude's, unscreened. All electrons are taken to have one mean free path λ, which isn't calculated. Correlations that make electrons heavier are left out."], "structure": {"cell": {"a": 4.269, "b": 4.268, "c": 10.356}, "sites": [["La", "2a", 0, 0, 0], ["Cu", "2a", 0, 0, 0.377], ["Zn", "2a", 0, 0, 0.6141], ["Zn", "2b", 0, 0.5, 0.7526], ["Ga", "2b", 0, 0.5, 0.2546]], "relaxed_in": "r²SCAN", "starting_structure": "a calculated one from the Alexandria database"}, "values": {"plasma_frequency_eV": 4.85, "rms_fermi_velocity_1e5_m_per_s": 5.29, "resistivity_times_mean_free_path_1e-16_ohm_m2": 12.0, "lowest_plasma_frequency_eV": 3.92, "highest_plasma_frequency_eV": 5.28, "resistivity_times_mean_free_path_along_best_axis_1e-16_ohm_m2": 10.1, "resistivity_times_mean_free_path_along_worst_axis_1e-16_ohm_m2": 18.8}, "ground_state": {"method": "r²SCAN", "program": "dft", "energy_above_hull_meV_per_atom": 55, "magnetic_order": "none"}, "notes_on_the_results": {"notes": ["The plasma frequency is 5.28 eV along b, 5.23 along a and 3.92 along c, with a root mean square of 4.85. On their own k-mesh, these sums have 0.61 states per eV and atom at the Fermi level.", "The resistivity times λ is 10.1 × 10⁻¹⁶ Ω m² along a, 10.3 along b and 18.8 along c, with a harmonic mean of 12.0."]}, "run_times": {"this_property": ["r²SCAN single point with band energies, 3 runs (5 atoms, 480 k-points): from 23 s (bands at 152 k-points) to 34 s (bands at 320 k-points) on 4 vCPUs (AMD EPYC), summing to 90 s.", "BoltzTraP2, band interpolation and Boltzmann transport, 2 runs (5 atoms, 4 bands): 8 s (152 irreducible k-points) and 9 s (320 irreducible k-points) on 4 vCPUs (AMD EPYC).", "Together these used 7.1 vCPU-minutes."]}}